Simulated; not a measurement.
{"formula": "Bi6TeO12", "space_group": "R-3", "property": "vacancy", "of": {"defect": "Bi vacancy", "charge": 0}, "method": {"name": "r²SCAN supercell, relaxed in a fixed cell", "program": "dft", "known_error": "In 25 pure metals the vacancy's energy was 0.3 eV from the measured one on average and up to 1.1 eV off, and five vacancies other than O's in compounds with a gap were 0.2 to 1.1 eV too low; no alloy or metallic compound was checked, and of magnetic compounds only two oxides, whose O vacancies were 0.3 and 0.9 eV too high."}, "notes": ["It is in a supercell of 76 atoms that repeats every 10.5 Å.", "In the compound the chemical potential of Bi is at most its element's, and wherever it is lower, the vacancy costs less by as much.", "Only the neutral defect was calculated, though in a crystal with a gap a charged one may cost less.", "The values leave out spin–orbit coupling.", "The remaining notes are on the crystal's structure and ground state.", "With spin–orbit coupling a gap in r²SCAN is usually too narrow, so it needn't be nearer the real one than the gap without."], "caution": "Some of these results are doubtful; see the notes after them.", "structure": {"cell": {"a": 10.501, "c": 9.341}, "sites": [["Bi", "18f", 0.046, 0.236, 0.6573], ["Te", "3a", 0, 0, 0], ["O", "18f", 0.0413, 0.1704, 0.8846], ["O", "18f", 0.0386, 0.1999, 0.3895]], "relaxed_in": "r²SCAN", "starting_structure": "a calculated one from the Open Quantum Materials Database"}, "values": {"formation_energy_with_its_atom_put_in_its_element_eV": 5.51, "the_same_with_no_atom_moved_eV": 8.05, "element_as": "rhombohedral Bi (space group R-3m)", "change_of_net_moment_muB": 1.0}, "ground_state": {"method": "r²SCAN", "program": "dft", "energy_above_hull_meV_per_atom": 12, "magnetic_order": "none"}, "notes_on_the_results": {"notes": ["Relaxing moves the nearest atoms: 4 O by between 0.54 Å inwards and 0.43 Å outwards. That counts only the distance from the site, and the whole move is up to 1.35 Å. The distances that shorten by 0.4 Å or more, to under 3.6 Å, are 1 O–O from 3.08 to 1.30 Å, 1 Bi–O from 2.72 to 2.30 Å, 1 Bi–O from 2.91 to 2.37 Å, 1 O–Te from 4.12 to 3.03 Å and 1 O–O from 4.37 to 3.22 Å.", "The crystal's gap in r²SCAN is 2.91 eV, and the vacancy leaves 1.0 empty states in it, about 1.4 eV above the valence band. Its filled levels lie up to about 0.1 eV above the valence band.", "Many real oxides, nitrides and halides trap a hole on one or two anions beside a cation's vacancy, and a functional without exact exchange tends to spread it. So such a vacancy's empty levels may lie much deeper in the gap, and nothing here shows that it is a shallow acceptor.", "A learned potential (PET-OMat) gave DFT its first guess. It also pushed the atoms around this vacancy to look for other minima, and the lowest that it reached in that way led DFT to the form that counts. Such a search can miss a still lower one. Eight further starting structures for DFT had a new bond between two of the vacancy's anions, or one anion moved into the empty site. Those gave no clearly lower form. Also relaxed: the same site from a starting structure with an anion in the empty site, 0.21 eV higher (its largest move is O's 1.27 Å, its shortest new contact is O–O at 1.30 Å and its highest filled level lies about 0.4 eV above the valence band); the same site from a starting structure with bonded anions, 0.51 eV higher (its largest move is O's 1.15 Å, its shortest new contact is O–O at 1.32 Å and its highest filled level lies about 0.4 eV above the valence band); the same site from its first guess, 0.64 eV higher (its largest move is O's 0.84 Å and its shortest new contact is Bi–O at 2.10 Å); the same site from a starting structure with bonded anions, 0.69 eV higher; the same site from a starting structure with bonded anions, 0.72 eV higher; the same site from the undistorted crystal, 0.86 eV higher.", "The remaining notes are on the crystal's structure and ground state.", "Without spin–orbit coupling, a wide gap in r²SCAN of an oxide of Bi is typically within about 10% of the measured edge of absorption."]}, "run_times": {"this_property": ["The learned potential PET-OMat, relaxations of a supercell with a vacancy (75 atoms, 1 defect position): 1.9 min on 16 vCPUs (AMD EPYC).", "r²SCAN relaxation in a fixed cell, 23 runs (9 k-points): from 48 s (76 atoms, 6 steps) to 3.8 min (75 atoms, spin-polarised, 15 steps) on 16 vCPUs (AMD EPYC), summing to 49 min.", "r²SCAN single point, 24 runs (75 atoms, spin-polarised): from 38 s to 94 s (both of those: 9 k-points) on 16 vCPUs (AMD EPYC), summing to 23 min.", "r²SCAN single point, 2 runs (19 atoms): 12 s (36 k-points) and 12 s (4×4×4 k-mesh) on 4 vCPUs (AMD EPYC).", "Together these used 20 vCPU-hours.", "Its runs, timed or not, include those on the perfect crystal, but not any shared ones behind its element's energy."]}}